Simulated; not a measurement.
{"formula": "CaV4O6", "space_group": "P2_1/m", "property": "dielectric response", "method": {"name": "PBEsol+U (U = 2.4 eV on V) perturbation theory, at 0 K, in its magnetic order", "program": "dft", "known_error": "In our tests of PBEsol on magnetic insulators, nearly all with a U, the electronic permittivity was typically 17% above the measured one (17 crystals, whose mean errors ran from 5 to 40%), and the static one typically 15% off, mostly too high, and at worst by about 43% (19, many measured at room temperature)."}, "notes": ["The remaining notes are on the crystal's structure and ground state.", "In our tests on oxides, the gap in r²SCAN with a U missed measured ones by 0.5 eV on average, and was about as often too wide as too narrow.", "r²SCAN+U can choose the wrong magnetic order, or give one to a crystal that really has none.", "With a U, an order of the d orbitals can distort a crystal far more than it really does."], "caution": "Some of these results are doubtful; see the notes after them.", "structure": {"cell": {"a": 3.039, "b": 15.339, "c": 5.14, "beta": 106.02}, "sites": [["Ca", "2e", 0.1485, 0.25, 0.3141], ["V", "4f", 0.0978, 0.6344, 0.1856], ["V", "4f", 0.3774, 0.5425, 0.7165], ["O", "2a", 0, 0, 0], ["O", "2e", 0.8133, 0.25, 0.6637], ["O", "4f", 0.2633, 0.0825, 0.5481], ["O", "4f", 0.4629, 0.6551, 0.9112]], "relaxed_in": "r²SCAN+U (U = 1 eV on V)", "starting_structure": "a calculated one from the Materials Project"}, "values": {"static_permittivity": null, "electronic_permittivity": null, "ionic_permittivity": null, "refractive_index": null, "principal_refractive_indices": null, "birefringence": null, "reflectance_below_the_gap": null, "electronic_polarisability_Å3_per_formula_unit": null, "static_permittivity_tensor": null, "electronic_permittivity_tensor": null, "born_charges_e": null, "infrared_active_frequencies_cm-1": null, "permittivity_that_each_adds": null, "other_optical_frequencies_cm-1": null, "highest_polar_longitudinal_frequency_cm-1": null}, "ground_state": {"method": "r²SCAN+U", "program": "dft", "energy_above_hull_meV_per_atom": 17, "magnetic_order": "antiferromagnetic"}, "notes_on_the_results": {"notes": ["In r²SCAN+U the gap is under 0.3 eV, so the crystal was relaxed again in PBEsol+U, with a U of 2.4 eV on V. These results are for that crystal, and the structure that is given is the one from which it began. The new cell is 1.4% smaller, and its gap on the k-mesh is 0.09 eV.", "The numbers that follow are only as calculated, and are too unsure to count as results. In PBEsol+U the gap is only 0.08 eV, under our limit of 0.1 eV, below which the response to a field may not be converged.", "Electronic permittivity ε∞, with the ions held: 27.42 along b, and from 6.01 to 12.94 in the plane of a and c, with a mean of 15.46. Well below the gap and above the vibrations, the mean gives a refractive index of 3.931, and the birefringence is 2.785. The least direct gap is only 0.26 eV in PBEsol+U, whose gaps are usually too narrow, so the electronic permittivity and the figures that grow with it may be too large. In our tests r²SCAN's ε∞ was 7% above measurement in GaAs, but 29% in Cu₂O, whose band edge has d states.", "Born charges in e, as means over directions, with their range over an element's sites: Ca +2.03, V +0.78 to +4.19, O −4.03 to +1.75.", "The static permittivity is too unsure to count as a result. A vibration at Γ is imaginary, at 297i cm⁻¹, so in PBEsol+U the crystal would distort, unless zero-point motion or heat holds it. The ions' response holds only at a minimum. Moving the atoms along the vibration at 297i cm⁻¹ would lower the space group to P2_1. From the electrons and the real vibrations alone, the static permittivity would be 41.4 along b, and from 12.4 to 27.2 in the plane of a and c, with a mean of 27.0. That leaves out a polar vibration that came out imaginary or at zero, so a real crystal's value may be far higher for a field along that vibration's dipole.", "Optical vibrations at Γ, without the longitudinal shift, run from 297i to 604 cm⁻¹, and number 63. The lowest optical vibration's kinetic energy is 83% O and 17% V, and the highest one's 73% O and 27% V. With the field that a long polar wave brings, the highest frequency in any direction is 622 cm⁻¹.", "By site, the lowest vibration's kinetic energy is 30% O2, 23% O3 and 21% O4.", "The remaining notes are on the crystal's structure and ground state.", "The crystal's relaxation began in space group Cmcm with 22 atoms in the primitive cell, and didn't keep that symmetry."]}, "run_times": {"this_property": ["PBEsol+U single point, 2 runs (44 atoms, 20 k-points, spin-polarised): 29 to 31 s each on 4 vCPUs (AMD EPYC).", "PBEsol+U single point, 2 runs (44 atoms, spin-polarised): 33 s (96 k-points) and 71 s (216 k-points) on 16 vCPUs (AMD EPYC).", "PBEsol+U search for the lowest filling of the orbitals (44 atoms, 9 k-points, spin-polarised, light settings): 31 s on 4 vCPUs (AMD EPYC).", "PBEsol+U relaxation, 2 runs (44 atoms, spin-polarised): 52 s (84 k-points, 2 steps) and 57 s (40 k-points, 9 steps) on 16 vCPUs (AMD EPYC).", "PBEsol+U single point with band energies, 3 runs (44 atoms, 216 k-points, spin-polarised): from 90 s (bands at 10 k-points) to 4.3 min (bands at 193 k-points) on 16 vCPUs (AMD EPYC), summing to 8.3 min.", "PBEsol+U DFPT Γ-point phonons, permittivity and Born charges with their ground state (44 atoms, 84 k-points, spin-polarised): 3.9 h on 32 vCPUs (AMD EPYC).", "Together these used 129 vCPU-hours."]}}